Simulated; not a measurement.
{"formula": "LaRhAl4Si2", "space_group": "P4/mmm", "property": "optical response and colour of a metal", "method": {"name": "r²SCAN", "program": "dft", "known_error": "In our tests on 21 metals, its reflectance near 633 nm missed the measured one by 4 percentage points in the median, but by 19 to 28 in copper, TiN and AuAl₂, and in an earlier test by 38 in VN."}, "notes": ["The spectrum is that of independent particles, without local fields or spin–orbit coupling. The free electrons' damping isn't calculated, but taken as 0.1 eV. The transitions between bands are smeared by 0.1 eV, and their lifetimes, which would smooth peaks and dips, are left out.", "A reflectance is a flat surface's at normal incidence, and the colour is that of its mirror reflection in daylight. They and ε are means over polarisations. The film is free-standing and has that mean ε, and the sunlight is AM1.5G. The sphere is far smaller than the wavelength, and a value for a range is a mean over photon energy. The dip is the lowest clear local minimum from 390 to 750 nm, and its place is only rough.", "r²SCAN misplaces the f levels of La, so the transitions from or to them are unreliable.", "The lowest plasmon is taken as the first energy at which ε₁ rises through zero with an ε₂ under 2, or under 5 if that zero is sharp. The strongest peak of energy loss can lie far higher. Over 8 eV ε₁ often grazes zero, so the plasmon can be many eV wide, and another zero could have counted. Its energy hasn't been tested against measurement."], "structure": {"cell": {"a": 4.247, "c": 8.045}, "sites": [["La", "1a", 0, 0, 0], ["Rh", "1b", 0, 0, 0.5], ["Al", "4i", 0, 0.5, 0.3339], ["Si", "2h", 0.5, 0.5, 0.144]], "relaxed_in": "r²SCAN", "starting_structure": "a calculated one, made by putting other elements into a structure from the Materials Project or the Crystallography Open Database and relaxing it with the learned potential PET-OMat"}, "values": {"unscreened_plasma_energy_of_free_electrons_eV": 3.78, "least_unscreened_plasma_energy_over_polarisations_eV": 3.11, "polarisation_of_plasmon_and_onset": "across c", "lowest_plasmon_eV": 15.77, "interband_onset_eV": null, "reflectance_percent": {"450 nm": 51, "550 nm": 54, "633 nm": 56, "650 nm": 56}, "permittivity_at_633_nm": {"ε1": 0.8, "ε2": 26}, "dip_in_reflectance": {"wavelength_nm": 410, "reflectance_percent": 49}, "interband_ε2": {"0.5 eV": 37, "0.75 eV": 27, "1 eV": 29, "1.25 eV": 28, "1.5 eV": 28, "2 eV": 25, "3 eV": 16, "5 eV": 10}, "colour_CIELAB": {"L*": 79, "a*": 0, "b*": 4, "C*": 4}, "sunlight_absorbed_by_an_opaque_piece_percent": 43, "daylight_through_a_10_nm_film_percent": 21, "width_of_hyperbolic_range_eV": 0.0, "absorption_of_a_small_sphere_in_water_um2_per_um3": {"400 to 700 nm": 13, "700 to 1350 nm": 4.7}, "mean_interband_ε2_from_800_to_2500_nm": 29}, "ground_state": {"method": "r²SCAN", "program": "dft", "energy_above_hull_meV_per_atom": 0, "magnetic_order": "none"}, "notes_on_the_results": {"notes": ["The free electrons' plasma energy is 3.78 eV (4.1 across c and 3.1 along c). The plasmon is given for light polarised across c, where the crystal conducts best. That polarisation's ε₁ first rises through zero at 0.98 eV, but with an ε₂ of 26 that is too damped to count as a plasmon. The lowest zero that is sharp, or has little loss, is the plasmon at 15.77 eV.", "For light polarised across c, the ε₂ of the transitions between bands is already over 1 at 0.3 eV, the lowest energy that is looked at, so no onset is given. A clear window, in which it stays under 1 just above the plasmon, is looked for only where the plasmon lies under 5 eV.", "At 633 nm, by axis, ε is 1.4 + 21i across c and −0.49 + 34i along c. Depending on the polarisation, it reflects 54% across c and 62% along c, a contrast of 8 points.", "The absorption of a small sphere of it in water has no strong, clear peak between 0.5 and 5 eV, but rises to 52 μm² per μm³ by 5 eV. The sphere's plasmon needs ε₁ near −3.5 and a small ε₂.", "From 1.95 eV to 2.85 eV, ε₁ is negative for one polarisation and positive for another, and that is the widest of several such stretches. But to count as hyperbolic it has to be larger in size than ε₂ in both, and no such range is 0.05 eV wide. Within that stretch it comes nearest at 2.60 eV, where ε is 1.9 + 17i across c and −2.9 + 17i along c."]}, "run_times": {"this_property": ["r²SCAN single point with independent-particle optics (8 atoms, 392 k-points, 60 empty bands, k·p interpolation between the k-points): 8.3 min on 4 vCPUs (AMD EPYC)."]}}